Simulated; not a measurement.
{"formula": "Ca2CeZrAs4", "space_group": "P2/m", "property": "electric field gradients and quadrupole couplings", "method": {"name": "r²SCAN", "program": "dft", "known_error": "In our tests on 74 crystals, 83 quadrupole couplings of various elements lay typically 10% from the measured ones, and within 25% four times in five, though small ones can be far off."}, "notes": ["The gradients are for atoms at rest. Vzz is the tensor's principal value of largest size. A coupling is the size of eQVzz/h, for the isotope's tabulated quadrupole moment Q (Stone, IAEA, INDC(NDS)-0833, 2021). A site's number counts its element's sites in the structure's order.", "Spin–orbit coupling is left out, which can move the gradients at and beside Ce. In our tests it moved some heavy elements' by next to nothing, and Bi's in Bi₂Se₃ by over half.", "The remaining notes are on the crystal's structure and ground state.", "r²SCAN leaves the 4f electron of trivalent Ce at the Fermi level, which can make an insulator a metal. A partly filled 4f shell has several states in r²SCAN, and a calculation can end in one that is up to 0.1 eV per atom above the lowest."], "caution": "Some of these results are doubtful; see the notes after them.", "values": {"sites": {"Ca1": {"Vzz_1e21_V_per_m2": -0.31, "asymmetry": 0.98, "isotope": "43Ca", "quadrupole_coupling_size_MHz": 0.307, "highest_NQR_line_MHz": 0.059}, "Ca2": {"Vzz_1e21_V_per_m2": -0.34, "asymmetry": 0.84, "isotope": "43Ca", "quadrupole_coupling_size_MHz": 0.338, "highest_NQR_line_MHz": 0.067}, "Ce": {"Vzz_1e21_V_per_m2": null}, "Zr": {"Vzz_1e21_V_per_m2": -1.9, "asymmetry": 0.39, "isotope": "91Zr", "quadrupole_coupling_size_MHz": 8.07, "highest_NQR_line_MHz": 2.35}, "As1": {"Vzz_1e21_V_per_m2": 2.69, "asymmetry": 0.61, "Vzz_axis": "along its bonds to Ca and Zr", "isotope": "75As", "quadrupole_coupling_size_MHz": 20.2, "highest_NQR_line_MHz": 10.7}, "As2": {"Vzz_1e21_V_per_m2": -3.01, "asymmetry": 0.34, "Vzz_axis": "along its bonds to Ca and Ce", "isotope": "75As", "quadrupole_coupling_size_MHz": 22.6, "highest_NQR_line_MHz": 11.5}}}, "structure": {"cell": {"a": 7.114, "b": 4.108, "c": 7.194, "beta": 109.05}, "sites": [["Ca", "1a", 0, 0, 0], ["Ca", "1e", 0.5, 0.5, 0], ["Ce", "1f", 0, 0.5, 0.5], ["Zr", "1g", 0.5, 0, 0.5], ["As", "2m", 0.2556, 0, 0.7316], ["As", "2n", 0.2674, 0.5, 0.2728]], "relaxed_in": "r²SCAN", "starting_structure": "a calculated one from the Alexandria database"}, "ground_state": {"method": "r²SCAN", "program": "dft", "energy_above_hull_meV_per_atom": 13, "magnetic_order": "none"}, "notes_on_the_results": {"notes": ["In 10²¹ V/m², Vzz comes out as +2.26 (asymmetry 0.41) at Ce. That isn't given as a value, since the f shell may be partly filled, and this calculation can't be relied on for which of its orbitals are filled.", "By Löwdin's projections, As1's p orbital along the axis of Vzz holds 1.34 electrons, and the two across it 1.32 each on average; As2's p orbital along the axis of Vzz holds 1.33 electrons, and the two across it 1.35 each on average. These counts move charge from anions to cations, so they compare only between sites with like neighbours, and to about 0.03 electron. In our tests an imbalance of under 0.2 electron followed the gradient poorly.", "Where the asymmetry is near 1, Vzz's sign and axis say little.", "The remaining notes are on the crystal's structure and ground state.", "In r²SCAN, a gap as narrow as this crystal's is often half the real one, or less.", "Its Ce comes out tetravalent, with no moment, which is doubtful in a compound without N, O, F or Cl: in our tests Ce was trivalent in all 30 such compounds that had a gap and a measured structure, though most of their formulas ask for that. So the real crystal, if it exists, may have moments on Ce, and then a narrower gap or none, whatever the method's usual error."]}, "run_times": {"this_property": ["r²SCAN single point with electric field gradients (8 atoms, 210 k-points): 31 s on 4 vCPUs (Intel Xeon).", "r²SCAN single point (8 atoms, 210 k-points): 39 s on 4 vCPUs (Intel Xeon).", "Together these used 4.7 vCPU-minutes."]}}